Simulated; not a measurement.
{"film": "amorphous In–Ga–Zn oxide (In:Ga:Zn = 3:1:2)", "defect": "an oxygen vacancy", "method": "Plane-wave PAW DFT in VASP 6.6.1, with the potentials In_d, Ga_d_GW, Zn, O and H, at 450 eV, in a periodic amorphous cell of about 72 metal atoms, made self-consistent at the one k-point (¼, ¼, ¼). Each run begins with a rough one in PBEsol, which in a charged cell gives a BRMIX warning, as it starts from neutral atoms. Every run is a single point at a structure that r²SCAN relaxed in our DFT code, in a cell that a learned potential had quenched. A defect's structure is a minimum from a search about one site. It needn't be the lowest there, nor its charge the stable one. The cell has one defect for about 100 O, and a uniform background cancels any charge. Its O are matched to the perfect film's by the least movement, which also names any vacant site, and a distance from the defect is from the nearest of that site and its H. The O K edge is the absorption of X-rays by one O's 1s electron, in the dipole approximation, as the mean of three polarisations. The cell is made self-consistent, without spin, with a whole 1s electron or half of one taken from that O and from the cell, in the meta-GGA r²SCAN or LAK. With that density held, the empty levels are found at four special k-points. A line's energy is its level, plus the cost in total energy of the whole hole in the same functional, plus one constant for each method, which puts crystalline ZnO's highest peak at 537.6 eV, the median of seven published spectra, which span 1.1 eV. Lines are Gaussians, 1 eV wide at half height, and there are no vibrations or excitations of a second electron. Everything is for 528 to 548 eV. The edge is where the cross-section first reaches 0.25 Mb, the mean energy is weighted by it, and a peak is a maximum that stands out by 3% of the highest. An initial-state shift is the depth of r²SCAN's 1s level with no hole, less the mean in the perfect cell. For that, the levels of the half of the atoms that lie furthest from the defect are aligned with the perfect cell's. The O is the hydroxyl's, or at a vacancy the one within 4 Å whose level the vacancy changes most, up or down. It's compared with the O at the same site of the perfect film. A film's spectrum would be the mean over all its O. The initial-state shifts aren't corrected for the charged defect's periodic images or background. In, Ga and Zn count as bonded to O within 2.65, 2.35 and 2.5 Å, and to H within 2.45, 2.2 and 2.25, and H to O within 1.3.", "film's_making": "The film is modelled by 7 cubic, periodic and stoichiometric cells of 168 atoms, with no surface and no hydrogen of their own. A learned potential cooled each from a melt, at 10 K/ps from 1,900 to 700 K, at no pressure. 1 more of this film's cells was dropped for beginning to crystallise. r²SCAN relaxed the cells to zero pressure, though a cube keeps a shear stress of about 1 GPa, and aged them: it put a vacancy (neutral, and +2) or a proton at each O, or a hydride beside each metal atom, relaxed, undid that and relaxed again, and kept any form that was over 0.04 eV lower with no O–O or metal–metal bond. A wider search can still find lower ones. A sputtered or ALD film isn't made so, and its structure may differ.", "known_errors": "At three sites in r²SCAN with a whole hole, a 3×3×3 mesh in place of the four k-points changed the cross-section by 1% on average, and moved the edge and peaks by at most 0.1 eV, though a faint peak can come or go. No larger cell was tried, and no second code has repeated a spectrum.", "lab_check": "Six measured peaks of crystalline β-Ga₂O₃, In₂O₃ and Mg(OH)₂ were compared with our nearest ones. On the scale that we had fixed beforehand, from the highest peaks of ZnO and MgO, r²SCAN's with a whole hole were 1.0 eV off on average, or 30% of the peaks' spacing, which misses our bar of 15%. That matched different peaks of MgO, so after seeing the spectra we set the scale here on ZnO alone. On it the miss is 0.5 eV (15%) with a whole hole in either functional, which is no fresh test. Half a hole does as well on the oxides, but gives no separate first peak in the hydroxide. The heights weren't checked, and we found no measured spectrum of a film like these or of a defect.", "series": "O K edges: oxygen vacancies in amorphous In–Ga–Zn oxide (In:Ga:Zn = 3:1:2)", "cell": {"name": "cell 5, site 82", "atoms_with_no_defect": "In36 Ga12 Zn24 O96", "side_Å": 13.01, "film's_density_g/cm³": 6.19}, "charge": "+2", "metals_about_the_vacant_site_in_the_perfect_film": "In3Zn", "atoms_within_4_Å_of_the_defect_or_described_below,_by_their_numbers_in_this_cell,_xyz_in_Å": "the vacant site: 0.00 0.00 0.00; O 155: 1.17 0.06 -1.75; In 1: 1.57 0.22 1.74; In 13: -1.94 0.46 1.27; In 18: 0.45 2.06 -1.19; O 133: -0.25 1.03 2.25; O 121: -1.39 -1.61 1.40; O 109: -1.64 2.25 -0.23; O 124: 1.92 2.09 0.37; Zn 50: -0.83 -2.78 -0.01; O 134: 1.75 -2.43 0.43; O 145: -0.92 1.41 -2.62; O 150: -3.19 -0.07 -0.39; In 33: 2.69 -1.29 -1.25; O 95: 3.30 -0.16 0.53; In 6: -0.22 -0.48 -3.34; Zn 53: -2.68 1.13 -1.80; O 75: -0.02 -3.14 -1.85; O 115: -1.93 -1.59 -2.95", "O": "atom 109", "is": "the most changed O within 4 Å", "neighbours_(and_how_many_O_each_metal_has)": "Ga at 1.87 Å (4 O), Zn at 2.19 Å (4 O), In at 2.31 Å (5 O), In at 2.35 Å (5 O)", "from_the_defect_Å": 2.79, "in_the_perfect_film": "Ga at 1.81 Å (4 O), Zn at 2.00 Å (4 O), In at 2.22 Å (6 O)", "moved_from_there_Å": 0.36, "initial-state_shift_in_r²SCAN_eV": 0.48, "of_which_the_change_from_the_perfect_film_eV": 0.82, "absorption_in_the_perfect_film": {"cross-section_in_Mb_at_every_0.5_eV_from_528_eV": {"r²SCAN, whole hole": "0.00 0.00 0.00 0.00 0.01 0.04 0.09 0.19 0.33 0.53 0.80 0.85 0.72 0.73 0.84 0.87 0.80 0.76 0.74 0.77 0.78 0.77 0.73 0.63 0.54 0.42 0.33 0.32 0.31 0.30 0.31 0.31 0.32 0.38 0.43 0.46 0.50 0.53 0.51 0.47 0.42", "r²SCAN, half a hole": "0.00 0.00 0.00 0.01 0.03 0.08 0.15 0.23 0.33 0.52 0.70 0.71 0.72 0.85 0.93 0.88 0.86 0.85 0.89 0.90 0.93 0.99 0.97 0.87 0.71 0.55 0.47 0.42 0.39 0.38 0.37 0.36 0.40 0.44 0.46 0.50 0.57 0.60 0.57 0.52 0.47", "LAK, whole hole": "0.00 0.00 0.00 0.00 0.01 0.04 0.11 0.21 0.35 0.57 0.82 0.83 0.70 0.74 0.85 0.86 0.78 0.73 0.70 0.73 0.73 0.72 0.67 0.59 0.51 0.41 0.32 0.31 0.31 0.30 0.31 0.31 0.32 0.38 0.43 0.47 0.50 0.53 0.50 0.45 0.40"}, "peaks_in_eV_(and_Mb)": {"r²SCAN, whole hole": "533.3 (0.87), 535.3 (0.87), 537.7 (0.78), 546.6 (0.53)", "r²SCAN, half a hole": "535.0 (0.93), 538.6 (1.00), 546.4 (0.60)", "LAK, whole hole": "533.2 (0.86), 535.3 (0.87), 537.7 (0.73), 546.5 (0.53)"}, "edge_eV": {"r²SCAN, whole hole": 531.73, "r²SCAN, half a hole": 531.63, "LAK, whole hole": 531.66}, "mean_energy_eV": {"r²SCAN, whole hole": 538.74, "r²SCAN, half a hole": 538.93, "LAK, whole hole": 538.7}}, "absorption_with_the_defect": {"cross-section_in_Mb_at_every_0.5_eV_from_528_eV": {"r²SCAN, whole hole": "0.00 0.00 0.00 0.00 0.00 0.01 0.07 0.27 0.60 0.89 1.03 1.08 1.01 0.84 0.75 0.67 0.63 0.62 0.62 0.60 0.56 0.48 0.43 0.45 0.48 0.49 0.47 0.43 0.39 0.37 0.38 0.39 0.38 0.38 0.42 0.47 0.50 0.47 0.45 0.45 0.42", "r²SCAN, half a hole": "0.00 0.00 0.00 0.00 0.01 0.05 0.17 0.35 0.55 0.71 0.90 1.13 1.18 1.15 1.01 0.87 0.79 0.76 0.73 0.73 0.69 0.58 0.55 0.56 0.58 0.59 0.56 0.50 0.48 0.47 0.48 0.48 0.45 0.45 0.49 0.53 0.51 0.50 0.50 0.47 0.46", "LAK, whole hole": "0.00 0.00 0.00 0.00 0.00 0.02 0.10 0.33 0.67 0.92 1.03 1.06 0.98 0.79 0.71 0.63 0.60 0.60 0.59 0.56 0.52 0.44 0.39 0.42 0.46 0.47 0.45 0.41 0.38 0.37 0.39 0.40 0.37 0.38 0.43 0.48 0.50 0.46 0.45 0.44 0.40"}, "peaks_in_eV_(and_Mb)": {"r²SCAN, whole hole": "533.6 (1.08), 540.4 (0.49), 545.9 (0.50)", "r²SCAN, half a hole": "533.8 (1.19), 540.3 (0.59), 545.5 (0.53)", "LAK, whole hole": "533.5 (1.06), 540.4 (0.47), 545.9 (0.50)"}, "edge_eV": {"r²SCAN, whole hole": 531.46, "r²SCAN, half a hole": 531.25, "LAK, whole hole": 531.37}, "mean_energy_eV": {"r²SCAN, whole hole": 538.46, "r²SCAN, half a hole": 538.51, "LAK, whole hole": 538.42}}, "change_from_the_perfect_film_eV": {"edge": {"r²SCAN, whole hole": -0.27, "r²SCAN, half a hole": -0.38, "LAK, whole hole": -0.29}, "mean energy": {"r²SCAN, whole hole": -0.28, "r²SCAN, half a hole": -0.42, "LAK, whole hole": -0.28}}, "run_times": ["r²SCAN ground state, with core levels and field gradients, in VASP, 2 runs (167 to 168 atoms): 620 to 627 s each on 16 vCPUs (AMD EPYC).", "r²SCAN single point with a core hole, and its absorption at that density, in VASP, 2 runs (167 to 168 atoms): 1,502 to 1,898 s each on 16 vCPUs (AMD EPYC, Intel Xeon).", "r²SCAN single point with half a core hole, and its absorption at that density, in VASP, 2 runs (167 to 168 atoms): 2,246 to 2,647 s each on 16 vCPUs (AMD EPYC, Intel Xeon).", "LAK single point with a core hole, and its absorption at that density, in VASP, 2 runs (167 to 168 atoms): 2,247 to 2,658 s each on 16 vCPUs (AMD EPYC, Intel Xeon).", "LAK ground state, with core levels and field gradients, in VASP, 2 runs (167 to 168 atoms): 633 to 960 s each on 16 vCPUs (AMD EPYC, Intel Xeon)."]}